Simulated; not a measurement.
{"formula": "ZnGa3ON3", "space_group": "P1", "property": "Bader charges", "method": {"name": "r²SCAN, with Bader's analysis of the density", "program": "our DFT code", "known_error": "In our tests on over 100 crystals, our DFT code's and VASP's mean charges of an element differed by 0.01 e in the median, and by about 0.3 e at most, in perchlorates, where our DFT code's match a calculation with all the electrons."}, "notes": ["A Bader charge is not an oxidation state: in a salt it's usually smaller, and in an alloy it also counts how the atoms share the space.", "Our own script averages the atoms' charges, and gives any maximum of the density on a bond between two like atoms of a non-metal or metalloid to those atoms.", "The remaining notes are on the crystal's structure and ground state.", "The gap of an oxide of Zn, Cd, In or tetravalent Sn in r²SCAN is often half the real one."], "values": {"mean_charges_e": {"Zn": 1.16, "Ga": 1.69, "O": -1.33, "N": -1.64}, "mean_basin_volumes_Å3": {"Zn": 10.6, "Ga": 9.2, "O": 12.7, "N": 13.7}}, "structure": {"cell": {"a": 6.395, "b": 6.395, "c": 10.393, "alpha": 90.03, "beta": 90.05, "gamma": 119.99}, "sites": [["Zn", "1a", 0, 0, 0], ["Zn", "1a", 0.1609, 0.8238, 0.2469], ["Zn", "1a", 0.4902, 0.496, 0.4992], ["Zn", "1a", 0.6615, 0.8387, 0.7503], ["Ga", "1a", 0.1494, 0.3239, 0.7559], ["Ga", "1a", 0.1569, 0.3376, 0.2557], ["Ga", "1a", 0.1579, 0.8303, 0.7543], ["Ga", "1a", 0.4832, 0.9973, 0.0055], ["Ga", "1a", 0.4829, 0.487, 0.0044], ["Ga", "1a", 0.5011, 0.0031, 0.5057], ["Ga", "1a", 0.6481, 0.828, 0.2561], ["Ga", "1a", 0.6577, 0.3231, 0.7541], ["Ga", "1a", 0.6584, 0.3285, 0.2543], ["Ga", "1a", 0.983, 0.4841, 0.5039], ["Ga", "1a", 0.985, 0.0023, 0.5061], ["Ga", "1a", 0.9913, 0.4963, 0.0042], ["O", "1a", 0.1554, 0.8286, 0.4501], ["O", "1a", 0.4846, 0.4846, 0.7016], ["O", "1a", 0.6442, 0.8216, 0.9498], ["O", "1a", 0.9831, 1.0011, 0.1995], ["N", "1a", 0.1498, 0.326, 0.4403], ["N", "1a", 0.1599, 0.338, 0.9402], ["N", "1a", 0.16, 0.8228, 0.9407], ["N", "1a", 0.4841, 0.9993, 0.69], ["N", "1a", 0.4898, 0.4957, 0.1915], ["N", "1a", 0.4992, 0.0016, 0.1899], ["N", "1a", 0.6564, 0.3294, 0.9406], ["N", "1a", 0.6594, 0.3262, 0.4404], ["N", "1a", 0.6602, 0.8367, 0.441], ["N", "1a", 0.9837, 0.4865, 0.19], ["N", "1a", 0.9896, 0.4962, 0.6905], ["N", "1a", 0.9998, 0.9996, 0.6908]], "relaxed_in": "r²SCAN", "starting_structure": "a calculated one from the Open Quantum Materials Database"}, "ground_state": {"method": "r²SCAN", "program": "our DFT code", "energy_above_hull_meV_per_atom": 32, "magnetic_order": "none"}, "run_times": {"this_property": ["Our DFT code, r²SCAN single point with Bader charges (32 atoms, 108 k-points): 32 s on 16 vCPUs (AMD EPYC)."]}}